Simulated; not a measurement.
{"formula": "MgP2O6", "space_group": "C2/c", "property": "pair of antisites", "of": {"defect": "O and P on each other's sites", "ends_as": "another defect, in which an exchanged atom lies far from the site that it was given", "charge": 0}, "method": {"name": "r²SCAN supercell, relaxed in a fixed cell", "program": "dft", "known_error": "It wasn't checked against measurement; in our tests larger cells changed it by up to 0.52 eV, and may change it by more where the two atoms aren't neighbours or leave their sites."}, "notes": ["Two nearby atoms of unlike elements, from among O and P, were exchanged in a supercell of 108 atoms that repeats every 10.0 Å, and all atoms were relaxed in the fixed cell.", "Only the neutral defect was calculated, though in a crystal with a gap a charged one may cost less.", "An element's sites are numbered in the order in which the structure lists them.", "The remaining notes are on the crystal's structure and ground state.", "The gap in r²SCAN is typically 20 to 30% too narrow, by our tests."], "caution": "Some of these results are doubtful; see the notes after them.", "structure": {"cell": {"a": 11.749, "b": 8.261, "c": 9.982, "beta": 119.04}, "sites": [["Mg", "4c", 0.25, 0.25, 0], ["Mg", "4e", 0, 0.5526, 0.25], ["P", "8f", 0.0088, 0.2383, 0.4768], ["P", "8f", 0.1972, 0.0096, 0.6967], ["O", "8f", 0.0289, 0.3809, 0.4033], ["O", "8f", 0.0493, 0.2588, 0.9185], ["O", "8f", 0.0759, 0.1072, 0.1517], ["O", "8f", 0.1444, 0.146, 0.5665], ["O", "8f", 0.2016, 0.4191, 0.8246], ["O", "8f", 0.2333, 0.0795, 0.8474]], "relaxed_in": "r²SCAN", "starting_structure": "a calculated one from the Materials Project"}, "values": {"energy_to_exchange_two_nearby_atoms_eV": 10.66}, "ground_state": {"method": "r²SCAN", "program": "dft", "energy_above_hull_meV_per_atom": 0, "magnetic_order": "none"}, "notes_on_the_results": {"notes": ["Those differ slightly, which adds to the error of any difference between the runs, and can by itself fail a check.", "The cheapest pair that stays exchanged is O3–P1 (3.24 Å), whose exchange takes 10.66 eV.", "The exchanged P ends 1.6 Å and the exchanged O ends 1.7 Å from the site that it was given, so the energy is that of what the swap turns into, and not of a plain pair of antisites. The distances that shorten by 0.4 Å or more, to under 3.6 Å, are 1 O–P from 3.28 to 1.52 Å, 1 O–P from 3.20 to 1.65 Å, 1 P–P from 3.49 to 2.78 Å, 1 Mg–P from 4.48 to 3.24 Å, 1 Mg–O from 3.41 to 2.79 Å, 1 O–P from 3.24 to 2.67 Å and 29 more, which may include new bonds. In all, 3 O and 2 P move by 0.7 to 1.7 Å.", "The exchanged atoms' moments: O +0.6 μB, against +0.0 on its own site. Each is counted in a sphere whose size follows the atom's shortest bond, so part of a change can come from that. It has a moment of 2.00 μB. The crystal's gap in r²SCAN is 6.55 eV, and the swap leaves 1.0 electrons in it, about 0.5 eV above the valence band, and 4.0 electrons in it, about 1.1 eV above the valence band, and 1.0 empty states in it, about 3.0 eV above the valence band, and 1.0 empty states in it, about 3.4 eV above the valence band, and 2.0 empty states in it, about 5.9 eV above the valence band. Further filled levels lie up to about 0.2 eV above the valence band.", "A learned potential (PET-OMat) gave DFT its first guesses, and found no other low minimum by pushing the atoms around this pair, leaving aside any in which it goes back. Also relaxed: O3–P2 (1.59 Å), 0.32 eV higher; O4–P1 (1.59 Å), 1.29 eV higher; O3–P1 (1.60 Å), 1.51 eV higher; O4–P2 (1.60 Å), 1.87 eV higher; O6–P1 (3.22 Å) from its first guess, 3.47 eV higher; O6–P1 (3.22 Å) from a pushed guess, 3.76 eV higher; O1–P1 (3.47 Å), 3.82 eV higher; O1–P2 (4.03 Å), 3.97 eV higher; O1–P2 (3.87 Å), 4.41 eV higher; O1–P2 (3.91 Å), 7.63 eV higher; O1–P1 (3.79 Å), 7.65 eV higher. O1–P1 (1.47 Å), O6–P2 (1.47 Å), O5–P1 (3.43 Å), O5–P2 (1.50 Å), O2–P1 (1.51 Å), O2–P2 (3.27 Å), O6–P1 (3.59 Å) and O6–P2 (3.78 Å) don't count, since on relaxing one of the two atoms goes back to its own site, or to another site of its element, or a like atom takes the site that it left. But the exchange of O1–P1 (1.47 Å) then leaves another defect, with an atom of O 1.2 Å from the nearest O site. That takes only about 6.4 eV, on the relaxation's k-points and with no further check, so the crystal may disorder more easily than its swap suggests. Further pairs were relaxed only with that potential, which puts O1–P2 (3.99 Å), O5–P2 (3.61 Å), O4–P2 (3.72 Å) and 11 more higher, though it can misrank them. The relaxation kept any symmetry that the pair has, which may be all that stops its atoms from going back."]}, "run_times": {"this_property": ["The learned potential PET-OMat, relaxations of a supercell with an antisite pair, 2 runs (108 atoms): 6.7 min (14 defect positions) and 7.9 min (19 defect positions) on 16 vCPUs.", "r²SCAN relaxation in a fixed cell, 29 runs (108 atoms, 6 k-points): from 31 s (6 steps) to 4.2 min (spin-polarised, 19 steps) on 16 vCPUs (AMD EPYC), summing to 47 min.", "r²SCAN single point, 40 runs: from 9 s (36 atoms, 48 k-points) to 92 s (108 atoms, 16 k-points, spin-polarised) on 16 vCPUs (AMD EPYC), summing to 28 min.", "r²SCAN single point (36 atoms, 18 k-points): 19 s on 4 vCPUs (AMD EPYC).", "r²SCAN single point, 4 runs (108 atoms, 6 k-points, spin-polarised): 2.0 to 4.2 min each on 16 vCPUs (AMD EPYC), summing to 12 min.", "Together these used 27 vCPU-hours.", "Its runs, timed or not, include those on the perfect crystal."]}}